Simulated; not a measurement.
{"formula": "In3AlF6", "space_group": "Immm", "property": "orbital make-up of the electronic states", "method": {"name": "r²SCAN, with Löwdin's projections of the states", "program": "our DFT code", "known_error": "In our tests on 61 crystals, our DFT code and VASP agreed within 0.05 eV on a centre and 1 point on a share nine times in ten, but another choice of orbitals often changes a share by 10 to 60% of itself, and typically moves a centre by 0.1 eV, or by 0.3 for an early metal's d and 0.7 for a metal's p."}, "notes": ["Our DFT code projects the states on free atoms' orbitals, made orthogonal by Löwdin's method, and our own script averages over energy, so counts and shares are approximate.", "A shell's centre is the mean energy of the middle 80% of its filled states, over all its element's atoms, and its marks are the means around their 10% and 90% points. Its count includes its share of the bonds, so a formally empty shell has one too.", "What a shell has below the lowest energy that is counted, as in the 2s bands of N, O and F, is left out, so its count can be short.", "Energies are from the valence-band top, and states are counted down to −12 eV, or −17 for In 5s. A shell may have gaps between its marks, so its centre is a mean and needn't be a level. Weight in a distant band can pull a mark far out, and the centre too.", "The shares of the highest filled and the lowest empty state are means over any states that are degenerate with them. Those within 0.3 eV can differ, since a flatter band nearby can outweigh that state.", "The rest of the states lies in shells that aren't named, such as most elements' outer s, or in no orbital, as between the atoms.", "These states are calculated without spin–orbit coupling, which would split In 5p.", "The remaining notes are on the crystal's structure and ground state.", "The gap of a halide in r²SCAN is typically 25 to 35% too narrow, by our tests."], "structure": {"cell": {"a": 5.547, "b": 7.156, "c": 8.97}, "sites": [["In", "2a", 0, 0, 0], ["In", "4j", 0.5, 0, 0.2901], ["Al", "2c", 0.5, 0.5, 0], ["F", "4i", 0, 0, 0.2998], ["F", "8n", 0.2572, 0.3279, 0]], "relaxed_in": "r²SCAN", "starting_structure": "a calculated one, made by putting other elements into a structure from the Materials Project or the Crystallography Open Database and relaxing it with the learned potential PET-OMat"}, "values": {"filled_shells": {"In 5s": {"electrons_per_atom": 1.7, "centre_eV": -1.51, "lower_mark_eV": -5.6, "upper_mark_eV": -0.1}, "In 5p": {"electrons_per_atom": 0.5, "centre_eV": -3.54, "lower_mark_eV": -5.7, "upper_mark_eV": -0.7}, "Al 3p": {"electrons_per_atom": 0.5, "centre_eV": -5.48, "lower_mark_eV": -6.0, "upper_mark_eV": -3.0}, "F 2p": {"electrons_per_atom": 5.6, "centre_eV": -4.31, "lower_mark_eV": -6.0, "upper_mark_eV": -2.9}}, "shares_within_0.3_eV_of_the_valence_band_top_percent": {"In 5s": 81, "F 2p": 14, "In 5p": 3, "the rest": 1}, "shares_within_0.3_eV_of_the_conduction_band_bottom_percent": {"In 5p": 81, "F 2p": 7, "In 5s": 3, "Al 3p": 1, "the rest": 8}, "shares_of_the_highest_filled_state_percent": {"In 5s": 87, "F 2p": 12, "the rest": 1}, "shares_of_the_lowest_empty_state_percent": {"In 5p": 84, "F 2p": 6, "In 5s": 2, "the rest": 9}}, "ground_state": {"method": "r²SCAN", "program": "our DFT code", "energy_above_hull_meV_per_atom": 86, "magnetic_order": "none"}, "run_times": {"this_property": ["Our DFT code, r²SCAN single point with density of states (10 atoms, 6×6×6 k-mesh, 12×12×12 k-mesh for the density of states): 14 s on 16 vCPUs (AMD EPYC)."]}}